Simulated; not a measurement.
{"formula": "Nb3Al2N", "space_group": "P4_132", "property": "surface energy and work function", "of": {"face": "(1 1 1)", "terminations": ["Al, with Nb3N at 0.36 Å beneath it as cut", "3 Al, with 3 Nb at 0.58 Å beneath it as cut"]}, "method": {"name": "r²SCAN on a slab", "program": "dft", "known_error": "In our r²SCAN tests, work functions were 0.2 eV too low on average and up to 0.7 (37 faces of 16 crystals), and five elements' mean surface energies within 21% of measurement; compounds' are untested."}, "notes": ["The surface stress is rough: in our test on one face of a metal, it went from 0.8 to 1.9 N/m with the mesh and the thickness.", "The cut breaks 28.0 Nb–Al (2.88 to 3.00 Å), 14.0 Nb–Nb (2.93 to 2.97 Å), 7.0 Al–Al (2.60 Å) and 7.0 Nb–N (2.20 Å) bonds per nm², for the two new faces together.", "The slab's two sides differ, so its energy and stress are their means, and any pair of numbers is in the order of the terminations.", "The slab is bare and stoichiometric. A learned potential (PET-OMat) chose its cut and starting positions, from which r²SCAN relaxed it, with its middle held. A reconstruction may have been missed, and no other thickness was tried."], "structure": {"cell": {"a": 7.036}, "sites": [["Nb", "12d", 0.125, 0.2051, 0.4551], ["Al", "8c", 0.0716, 0.0716, 0.0716], ["N", "4a", 0.375, 0.375, 0.375]], "relaxed_in": "r²SCAN", "starting_structure": "a calculated one from the Materials Project", "slab": {"atoms": 72, "thickness_A": 12.2, "surface_cell": {"a": 9.95, "b": 9.95, "gamma": 60.0}}}, "values": {"mean_surface_energy_J_per_m2": 2.3, "work_function_eV": [3.9, 4.32], "mean_tensile_surface_stress_averaged_over_directions_N_per_m": 1.9, "outer_atoms_move_out_from_slab_middle_A": [{"Al": -0.06}, {"Al": -0.04}]}, "ground_state": {"method": "r²SCAN", "program": "dft", "energy_above_hull_meV_per_atom": 0, "magnetic_order": "none"}, "notes_on_the_results": {"notes": ["Another cut of this face gives 2.31 J/m², as the mean of its two sides."]}, "run_times": {"this_property": ["The learned potential PET-OMat, first guess at the structure, which DFT may not use (24 atoms): 12 s on 4 vCPUs (AMD EPYC).", "The learned potential PET-OMat, screening and relaxations of candidate slabs, 5 runs: from 48 s (at most 112 atoms, 1 face) to 2.5 min (at most 200 atoms, 3 faces) on 16 vCPUs (AMD EPYC), summing to 7.0 min.", "r²SCAN relaxation in a fixed cell (72 atoms, 24 k-points, cell with vacuum, 5 steps): 6 s on one H100 GPU.", "r²SCAN relaxation in a fixed cell, 3 runs (cell with vacuum, 6 steps): from 31 s to 1.9 min (both of those: 72 atoms, 16 k-points) on 16 vCPUs (AMD EPYC), summing to 3.3 min.", "r²SCAN single point, 6 runs: from 2.1 min (72 atoms, 36 k-points, cell with vacuum) to 14 min (24 atoms, 672 k-points) on 4 vCPUs, summing to 37 min.", "r²SCAN single point (72 atoms, 36 k-points, cell with vacuum): 1.7 min on 16 vCPUs (AMD EPYC).", "Together these used 5.7 vCPU-hours and 6 s of an H100.", "These runs were for 4 cuts of its faces together."]}}